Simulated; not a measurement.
{"formula": "AlN", "space_group": "F-43m", "property": "self-trapping of a carrier as a small polaron", "of": {"carrier": "hole"}, "method": {"name": "r²SCAN supercell at one k-point, searched from several distortions in PBEsol, with the carrier's self-interaction avoided by taking its energy from an orbital of the distorted, neutral cell and its forces from a run with a twentieth of it, and corrected for the cell's size", "program": "VASP 6.6.1, with our DFT code for the permittivities, and pydefect 0.10.1 for the correction", "known_error": "In 34 cases in oxides and halides, of which only three were free holes, it agreed with measurement on whether a carrier traps itself."}, "notes": ["A starting distortion around a single atom was calculated for N, and for no other element.", "The remaining notes are on the crystal's structure and ground state.", "The gap in r²SCAN is typically 20 to 30% too narrow, by our tests."], "caution": "Some of these results are doubtful; see the notes after them.", "structure": {"cell": {"a": 4.37}, "sites": [["Al", "4a", 0, 0, 0], ["N", "4c", 0.25, 0.25, 0.25]], "relaxed_in": "r²SCAN", "starting_structure": "a calculated one from the Materials Cloud three-dimensional crystals database, as copied in the data set Massive Atomic Diversity"}, "values": {"trapping_energy_eV": 0.0}, "ground_state": {"method": "r²SCAN", "program": "our DFT code", "energy_above_hull_meV_per_atom": 24, "magnetic_order": "none"}, "notes_on_the_results": {"notes": ["The supercell has 72 atoms, and its images lie 9.8 Å apart. In that cell, at one mean-value k-point, away from Γ, VASP relaxed one starting distortion with PBEsol, and then with r²SCAN the lowest that stayed localised. In r²SCAN, at that k-point, the undistorted cell's highest filled orbital is 93% on N and 7% on Al, counting only what lies within spheres about the atoms.", "No self-trapped hole was found. Held on a single N (one with 4 Al neighbours), it costs 0.07 eV more than a free hole at the valence-band top, and is on the verge of spreading out. So the trapping energy is given as 0, though that cost is within this method's error. A large polaron, wider than the cell, isn't ruled out.", "The remaining notes are on the crystal's structure and ground state.", "The crystal lies 24 meV per atom above another structure of this formula, a measured one (COD 9008860) in space group P6_3mc."]}, "run_times": {"this_property": ["Our DFT code, r²SCAN single point (2 atoms, 432 k-points): 3 s on 4 vCPUs (Intel Xeon).", "Our DFT code, r²SCAN DFPT Γ-point phonons, permittivity and Born charges with their ground state (2 atoms, 432 k-points, further k-points of its own for the field's response): 6 s on 4 vCPUs (Intel Xeon).", "pydefect, finite-size charge corrections, 2 runs: 2 to 3 s each on 4 vCPUs."]}}